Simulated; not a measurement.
{"formula": "Sc4ZrO", "space_group": "C2/c", "property": "surface energy and work function", "of": {"face": "(0 0 1)", "termination": "half a plane of O, with Sc at 0.34 Å beneath it as cut"}, "method": {"name": "r²SCAN on a slab", "program": "dft", "known_error": "In our r²SCAN tests on four faces of Fe and Ni, work functions were 0.25 to 1.0 eV too low, and Fe's mean surface energy matched measurement; other magnets' are untested."}, "notes": ["Those differ slightly, which adds to the error of any difference between the runs, and can by itself fail a check.", "The slab was started in the crystal's magnetic order, and no other was tried at the face.", "The surface stress is rough: in our test on one face of a metal, it went from 0.8 to 1.9 N/m with the mesh and the thickness.", "The cut leaves half of one plane on each side, and a face that ends in a whole plane can have very different values.", "The cut breaks 29.5 Sc–Sc (3.13 to 3.45 Å), 9.8 Sc–Zr (3.17 to 3.32 Å), 7.4 Sc–O (2.23 to 2.27 Å) and 2.5 Zr–Zr (3.24 Å) bonds per nm², for the two new faces together.", "The slab is bare and stoichiometric. A learned potential (PET-OMat) chose its cut and starting positions, from which r²SCAN relaxed it. A reconstruction may have been missed, and no other thickness was tried."], "caution": "Some of these results are doubtful; see the notes after them.", "structure": {"cell": {"a": 14.348, "b": 5.662, "c": 6.083, "beta": 105.02}, "sites": [["Sc", "8f", 0.1001, 0.0929, 0.9423], ["Sc", "8f", 0.2025, 0.4362, 0.6631], ["Zr", "4e", 0, 0.4018, 0.25], ["O", "4c", 0.25, 0.25, 0]], "relaxed_in": "r²SCAN", "starting_structure": "a calculated one from the Alexandria database", "slab": {"atoms": 48, "thickness_A": 11.8, "surface_cell": {"a": 5.66, "b": 14.35, "gamma": 90.0}}}, "values": {"surface_energy_J_per_m2": 1.41, "work_function_eV": 3.12, "tensile_surface_stress_averaged_over_directions_N_per_m": 0.7, "outer_atoms_move_out_from_slab_middle_A": {"O": -1.06}}, "ground_state": {"method": "r²SCAN", "program": "dft", "energy_above_hull_meV_per_atom": 25, "magnetic_order": "antiferromagnetic", "kind_of_order_is_decided_in_this_method": false}, "notes_on_the_results": {"notes": ["Relaxing forms new Sc–O bonds of 2.39 Å in place of severed ones.", "It moves O atoms by up to 1.4 Å, so the values are of a face that has rearranged, and may no longer end as it was cut.", "Another cut of this face gives 1.54 J/m², as the mean of its two sides.", "Another cut of this face gives 1.51 J/m².", "The remaining notes are on the crystal's structure and ground state.", "The magnetic order is undecided, since the lowest states are too close to rank with confidence. DFT often gives a metal weak moments that the real one lacks, so this one's may not be real."]}, "run_times": {"this_property": ["The learned potential PET-OMat, first guess at the structure, which DFT may not use (24 atoms): 9 s on 4 vCPUs (AMD EPYC).", "The learned potential PET-OMat, screening and relaxations of candidate slabs, 4 runs (at most 96 atoms): from 66 s (1 face) to 6.3 min (14 faces) on 16 vCPUs (AMD EPYC), summing to 11 min.", "r²SCAN relaxation in a fixed cell (96 atoms, 14 k-points, spin-polarised, cell with vacuum, 8 steps): 31 min on 32 vCPUs (AMD EPYC).", "r²SCAN relaxation in a fixed cell, 6 runs (spin-polarised, cell with vacuum): from 2.2 min (24 atoms, 42 k-points, 6 steps) to 22 min (48 atoms, 25 k-points, 8 steps) on 16 vCPUs (AMD EPYC), summing to 64 min.", "r²SCAN single point (96 atoms, 30 k-points, spin-polarised, cell with vacuum): 22 min on 32 vCPUs (AMD EPYC).", "r²SCAN single point (24 atoms, 90 k-points, spin-polarised, cell with vacuum): 21 min on 4 vCPUs (Intel Xeon Platinum 8259CL).", "r²SCAN single point, 7 runs (spin-polarised): from 5.3 min (48 atoms, 245 k-points) to 23 min (48 atoms, 40 k-points, cell with vacuum) on 16 vCPUs (AMD EPYC), summing to 76 min.", "r²SCAN single point (24 atoms, 600 k-points, spin-polarised): 3.3 h on 16 vCPUs (AMD EPYC).", "r²SCAN single point, 2 runs (spin-polarised): 14 s (48 atoms, 225 k-points) and 30 s (24 atoms, 600 k-points) on one H100 GPU.", "r²SCAN single point (24 atoms, 450 k-points, spin-polarised): 4.4 min on 16 vCPUs (AMD EPYC).", "Together these used 124 vCPU-hours and 44 s of an H100.", "These runs were for 7 cuts of its faces together."]}}